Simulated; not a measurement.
{"material": "amorphous Si₅₅Mg₄₅ oxide", "nominal_atomic_percent": {"Mg": 17.65, "O": 60.78, "Si": 21.57}, "how_its_cells_were_made": "The learned potential PET-MAD-S 1.6 cooled 6 melts of about 102 atoms (starting temperature 3500 to 4200 K) at 78 to 93 K/ps, with its pressure corrected to DFT's, to 45% of their starting temperature, and then to 300 K in a few ps. VASP, in r²SCAN+rVV10 without spin, then relaxed each glass's atoms and volume at 0 K. Springs kept the hot anions from pairing. So fast a quench leaves more disorder than a real glass has, and the composition may really crystallise or unmix.", "cell": "Number 4 of 6. One cell's values scatter about the glass's.", "atoms_in_the_cell": {"Mg": 18, "O": 62, "Si": 22}, "structure": {"method": "A learned potential's quench, last relaxed in r²SCAN+rVV10 by our DFT code.", "cubic_cell_side_angstrom": 10.968, "positions_angstrom": {"Mg": [[8.38, 2.52, 4.36], [2.88, 0.18, 5.9], [7.3, 5.12, 5.33], [4.62, 8.83, 7.27], [1.12, 9.38, 10.12], [2.85, 7.16, 1.95], [6.57, 9.76, 1.41], [10.65, 0.28, 4.58], [7.75, 7.52, 0.17], [6.51, 0.75, 9.38], [9.21, 2.37, 9.43], [2.52, 6.1, 10.11], [10.3, 1.89, 6.93], [4.29, 2.96, 8.72], [7.5, 10.8, 6.39], [6.05, 5.16, 9.47], [7.45, 7.96, 7.95], [8.22, 10.86, 3.36]], "O": [[9.43, 4.23, 1.6], [9.81, 10.62, 0.22], [3.12, 6.02, 3.47], [1.59, 10.85, 4.4], [1.71, 3.41, 5.37], [0.08, 8.6, 0.94], [7.97, 1.67, 2.55], [7.9, 6.27, 8.82], [9.36, 4.35, 9.96], [0.01, 1.94, 8.82], [8.68, 9.3, 7.03], [8.6, 0.61, 5.05], [7.33, 5.46, 0.29], [4.88, 3.91, 10.46], [1.03, 1.91, 0.33], [7.85, 2.76, 0.11], [8.71, 2.85, 7.6], [5.46, 8.1, 8.85], [2.52, 8.96, 2.51], [3.96, 10.43, 4.24], [5.52, 5.53, 4.46], [10.81, 10.94, 6.57], [3.12, 3.07, 1.29], [8.39, 8.9, 1.58], [5.22, 8.07, 4.13], [3.62, 1.88, 6.31], [1.44, 7.63, 9.2], [4.57, 0.99, 9.29], [6.42, 10.21, 3.29], [8.11, 8.94, 9.73], [4.9, 4.83, 1.98], [10.08, 10.37, 2.88], [3.33, 10.2, 7.59], [1.31, 6.26, 0.76], [6.19, 3.65, 8.18], [5.65, 2.42, 1.58], [0.16, 4.69, 3.64], [3.81, 4.46, 6.5], [2.67, 0.55, 2.03], [6.8, 0.42, 0.41], [2.42, 2.94, 9.19], [8.56, 4.83, 3.95], [4.19, 7.08, 6.34], [10.41, 2.39, 4.9], [10.51, 6.06, 8.2], [10.04, 6.61, 2.31], [1.95, 0.27, 9.56], [3.98, 3.49, 4.09], [3.76, 7.17, 0.09], [6.79, 6.91, 6.15], [5.83, 9.75, 5.96], [3.74, 9.57, 10.14], [5.95, 8.35, 0.41], [7.07, 3.24, 5.65], [3.89, 5.75, 8.7], [10.47, 9.75, 8.92], [0.2, 8.29, 6.89], [6.63, 1.21, 7.42], [8.46, 0.56, 9.18], [9.76, 6.75, 10.67], [1.84, 6.21, 7.03], [1.11, 2.41, 2.91]], "Si": [[8.41, 4.3, 0.38], [7.07, 1.78, 1.24], [9.1, 10.19, 9.77], [3.31, 3.23, 5.55], [5.45, 6.95, 5.25], [7.12, 2.74, 7.2], [0.63, 3.25, 4.19], [9.84, 9.61, 1.51], [9.37, 5.86, 9.31], [10.26, 9.6, 7.26], [4.64, 3.56, 1.01], [4.73, 8.24, 10.34], [0.76, 7.1, 7.83], [2.0, 1.97, 1.64], [3.48, 10.82, 9.1], [1.36, 1.89, 9.68], [10.86, 6.94, 0.94], [4.28, 4.97, 3.47], [9.74, 5.13, 2.94], [5.4, 9.67, 4.39], [2.59, 10.36, 3.21], [3.41, 5.85, 7.19]]}}, "density": {"method": "The volume that VASP's r²SCAN+rVV10 gave after the learned potential's quench.", "known_error": "It was 4% from the measured density (root mean square) in 45 oxide glasses and dense films.", "g_per_cm3": 2.58}, "thermal_conductivity": {"method": "Calculated by the harmonic theory of Allen and Feldman, in r²SCAN+rVV10 without spin, by our plane-wave PAW DFT code. That relaxed the cell's atoms again at its volume, to 0.003 eV/Å, and found its force constants by perturbation theory, at 500 eV and Γ. They were interpolated to 4×4×4 wavevectors, with the long-ranged forces of the Born charges. A mode's diffusivity sums its couplings to the others by the heat flux, and we gave that sum's delta function a Gaussian's standard deviation of 1.4 meV, which is four spacings of the lower half of the modes. The modes have Bose–Einstein statistics, and the structure is frozen at every temperature. Anharmonicity, the long free paths of sound waves, any electrons' heat and a film's interfaces are left out.", "known_error": "It usually reads low, and it failed its check on films. For about 55 bulk oxide glasses at room temperature, it gave a median 0.8 of the measured value, and 0.65 to 1.1 for eight in ten. About a quarter of those were measured as diffusivities, which we multiplied by our own heat capacities. For 19 oxide and nitride films the median was 0.8 too, but that range was 0.5 to 1.6, and it predicted the changes between one laboratory's films no better than assuming none. In–Zn and In–Ga–Zn oxides read 0.45 to 0.75, and no oxide of Hf or Zr could be checked. Other temperatures are nearly unchecked, and the cold values can be much lower still, as Si₃N₄'s was at 100 K.", "at_300_k_w_per_m_k": 1.0, "along_x_y_and_z_at_300_k_w_per_m_k": [0.962, 0.95, 1.09], "by_temperature_w_per_m_k": {"100 K": 0.487, "150 K": 0.694, "200 K": 0.834, "250 K": 0.932, "300 K": 1.0, "400 K": 1.09, "500 K": 1.15, "600 K": 1.18}}, "dielectric_response": {"method": "Perturbation theory in r²SCAN+rVV10 by our DFT code, on a shifted 2×2×2 mesh, with the ions' part from the harmonic modes at Γ. One soft mode can dominate that part in a cell.", "known_error": "These weren't themselves checked against measurements. In 356 oxide cells both constants were a median 2% above those of a method in VASP, whose static constant erred by about 25% against measured oxides. That one was 1.6 to 1.8 times too high for five of nine films with much La or Zr, and only 0.4 to 0.6 of the four highest measured constants, those of Nb₂O₅, SrTa₂O₆, LaLuO₃ and a bismuth borate.", "electronic_dielectric_constant": 2.43, "static_dielectric_constant": 6.28, "mean_born_charges_e": {"Mg": 2.01, "O": -1.66, "Si": 3.04}}, "run_times": ["r²SCAN+rVV10 relaxation, perturbation theory with a field and Allen–Feldman sums in our DFT code (102 atoms): 489 s on 16 vCPUs (AMD EPYC)."]}